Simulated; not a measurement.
{"formula": "Ba2ZrO4", "space_group": "I4/mmm", "property": "relaxed structure and formation energy", "method": {"name": "r²SCAN", "program": "dft", "known_error": "On oxides and halides in our tests, it missed measured formation enthalpies by 0.07 eV per atom and volumes by 1% on average. Its competing phases and elements may have used one too. Put on one zero, their energies agreed within 0.13 meV per atom in nine of ten, but about one magnetic run in fifty ended in another state."}, "notes": ["A learned potential took the relaxation's first steps, and DFT finished it. No distortion of lower symmetry was looked for, except any that an order of spins or orbitals brings, so the crystal may be unstable against one.", "The hull is built from a list of measured and predicted phases of these elements, in the same method. Most of those were relaxed by a learned potential and then loosely by DFT, which in a few left the potential's cell as it was.", "In our tests the cohesive energies of 22 transition metals missed by 0.4 eV per atom on average, and a compound carries its elements' errors in proportion.", "A label such as O1 counts that element's sites, in the structure's order.", "The formation energy is relative to bcc Ba, ω-Zr (lower in r²SCAN than its usual form) and O₂ molecules.", "The gap in r²SCAN is typically 20 to 30% too narrow, by our tests."], "structure": {"cell": {"a": 4.196, "c": 13.474}, "sites": [["Ba", "4e", 0, 0, 0.3527], ["Zr", "2a", 0, 0, 0], ["O", "4c", 0, 0.5, 0], ["O", "4e", 0, 0, 0.1572]], "relaxed_in": "r²SCAN", "before_relaxation": {"source": "a calculated one from the Materials Project", "space_group": "I4/mmm", "cell": {"a": 4.204, "c": 13.557}, "sites": [["Ba", "4e", 0, 0, 0.3528], ["Zr", "2a", 0, 0, 0], ["O", "4c", 0, 0.5, 0], ["O", "4e", 0, 0, 0.1564]]}}, "values": {"formation_energy_eV_per_atom": -3.38, "energy_above_hull_meV_per_atom": 0, "cohesive_energy_eV_per_atom": 6.4, "band_gap_eV": 3.61, "gap_is_direct": false, "least_direct_gap_eV": 3.76, "density_g_per_cm3": 6.02, "volume_Å3_per_atom": 16.95, "magnetic_order": "none", "dimensions_of_bonding": 3, "is_polar": false, "nearest_neighbours_Å": {"Zr–O": 2.1, "Ba–O": 2.63}, "neighbours": {"Ba": "9 O (1 at 2.63, 4 at 2.89 and 4 at 2.97 Å)", "Zr": "6 O (4 at 2.10 and 2 at 2.12 Å) [ZrO₆ octahedron]", "O1": "2 Zr at 2.10 Å (180° apart) and 4 Ba at 2.89 Å", "O2": "1 Zr at 2.12 Å and 5 Ba (1 at 2.63 and 4 at 2.97 Å)"}, "shortest_distances_of_other_pairs_Å": {"Ba–Zr": 3.57, "Ba–Ba": 3.97}, "lowest_mixture_of_other_formulas": [{"formula": "Ba3Zr2O7", "space_group": "I4/mmm", "share_of_atoms": 0.857, "formation_energy_eV_per_atom": -3.473, "structure_is_from": "the Materials Project"}, {"formula": "BaO", "space_group": "Fm-3m", "share_of_atoms": 0.143, "formation_energy_eV_per_atom": -2.759, "structure_is_from": "the Materials Project"}], "energy_above_that_mixture_meV_per_atom": -9}, "measured": ["Measured at an unlisted temperature: a = 4.204 Å and c = 13.587 Å (Zhurnal Neorganicheskoi Khimii 38, 599, 1993; COD 1534861). The relaxed volume is 1.2% smaller. Only the cell is compared, since that entry's coordinates are uncertain.", "Measured: volume 17.16 Å³/atom (diffraction)."], "notes_on_the_results": {"notes": ["Through its 9 O, Ba shares faces with 5 Ba and 4 Zr, edges with 4 Ba, and corners with 8 Ba and 1 Zr. Through its 6 O, Zr shares faces with 8 Ba, and corners with 2 Ba and 4 Zr (Zr–O–Zr 180°).", "Learned potentials relaxed some other structures of this formula and put them higher, and DFT didn't calculate them. The nearest is in space group P2_1/c, and is estimated to lie about 150 meV per atom higher.", "The relaxed crystal is itself among the listed phases, one from the Materials Project, and the Materials Project or the COD lists a sample in its space group.", "No moments survive from a start with parallel spins.", "The band gap is indirect, from a point near k = (0.29, 0, 0) to Γ. The least direct gap lies at Γ. Here k is in the reciprocal axes of the conventional cell."]}, "run_times": {"relaxation_and_ground_state": ["The learned potential PET-MAD, first guess at the structure, which DFT may not use (7 atoms): 9 s on 4 vCPUs (AMD EPYC).", "r²SCAN single point, 2 runs (7 atoms): 6 s (72 k-points, spin-polarised) and 6 s (400 k-points) on 4 vCPUs.", "r²SCAN relaxation (7 atoms, 72 k-points, 4 steps): 4 s on 4 vCPUs (AMD EPYC 9R45).", "r²SCAN single point with band energies, 3 runs (7 atoms, 72 k-points): from 4 s (bands at 15 k-points) to 8 s (bands at 13 k-points) on 4 vCPUs, summing to 18 s.", "Together these used 2.9 vCPU-minutes."]}}